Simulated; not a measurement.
{"material": "C2/m Ta₂Te₃(20-1) on Pm-3m YMg(100)", "family": "joints between two conductors", "design": {"substrate": "YMg", "film": "Ta2Te3", "fit": 1}, "method": "One abrupt interface between two stoichiometric slabs in vacuum, at 0 K, with the film strained to the substrate. Indices are on the axes of each space group's standard setting. Each crystal was relaxed beforehand in r²SCAN+rVV10 in VASP. The learned potential PET-MAD ranked its faces and endings, and with D3 chose the arrangement, and but for magnetic metals and some other magnets set the film's thinning and inner displacements and each slab's far face, which DFT holds as they are. r²SCAN+rVV10 in our DFT code (PAW, 480 eV, dipole correction) relaxed up to 6 Å on each side of the interface, and the same atoms of each slab alone, for up to three pairs of endings. The values are those of the pair with the highest work of separation less the cost of its two cuts, which is the potential's less what the bare slabs gain in DFT.", "check_against_measurements": {"summary": "The works were compared with published values for 30 pairs. The 6 pairs of solid elements, whose values rest on estimated surface energies, were 0.27 J/m² off (root mean square), but the 24 of a metal on a carbide, nitride or boride, mostly measured as liquid drops and then raised by 28% (the median by which the solid metals' calculated surface energies exceed their liquids' measured surface tensions), were 1.3 J/m² too high on average, and their differences hardly beat predicting none (1.15 against 1.26 J/m²). The work functions of 41 faces, nearly all of elements, were 0.31 eV off, and 0.11 eV too low on average. Works between other compounds, and the distance, are unchecked. About a fifth of the library was added after this comparison: most of its magnets, ordered alloys and semimetals, every crystal of over 24 atoms, and those with Pr, Nd or a noble gas.", "properties": {"work of separation": {"bar": "missed, with an error in a change of 1.18 J/m², against a bar of 0.45 and 1.44 for predicting no change", "least_change_taken_as_resolved": "1.45 J/m²"}, "contact potential": {"bar": "missed, with an error in a change of 0.41 eV, against a bar of 0.30 and 0.82 for predicting no change", "least_change_taken_as_resolved": "0.45 eV"}}}, "warnings": ["Nothing tests how far the two crystals would react in time, or whether this interface could be grown. Other faces, endings or oxygen contents can give very different values."], "substrate": {"formula": "YMg", "space_group": "Pm-3m", "lattice_lengths_A": [3.802, 3.802, 3.802], "face": "(100)", "cells_in_the_ending": 1, "outer_planes_before_relaxing": "Y, Mg at 1.9 Å", "on_the_relaxed_bare_face": "each element's outermost atom lies at a depth of 0.0 Å for Y and 1.8 Å for Mg", "bare_work_function_eV": 3.03}, "film": {"formula": "Ta2Te3", "space_group": "C2/m", "lattice_lengths_A": [14.65, 3.519, 12.299], "face": "(20-1)", "cells_in_the_ending": 1, "outer_planes_before_relaxing": "Te, Te₂ at 0.8 Å, Ta at 1.9 Å, Ta at 2.3 Å", "on_the_relaxed_bare_face": "each element's outermost atom lies at a depth of 0.0 Å for Te and 1.9 Å for Ta", "note": "The lattice lengths are the unstrained crystal's, and the bare levels the strained film's.", "bare_work_function_eV": 4.87}, "fit": "3 cells of Ta₂Te₃(20-1) on 8 of YMg(100), with [010] along [01-1], in 115.7 Å² and 124 atoms; the film is strained by +4.7% and +1.9% in the plane and −2.3% along its normal", "values": {"work_of_separation_J_per_m2": 1.6, "shortest_distance_across_A": 2.85, "contact_potential_eV": 1.84}, "standard_errors": {}, "definitions": {"work_of_separation_J_per_m2": "The energy to part the interface into two relaxed slabs, with the film still strained.", "shortest_distance_across_A": "The shortest distance between an atom of the substrate and one of the film.", "contact_potential_eV": "The film's work function less the substrate's, on the bare faces that join."}, "search": ["the learned potential PET-MAD, with D3's dispersion, relaxed 32 placings of 2 pairs of endings, and has a work of separation of 1.77 J/m² for this one", "YMg ends, before relaxing and in one cell of its face, in Y, Mg at 1.9 Å", "Ta₂Te₃ ends, before relaxing and in one cell of its face, in Te, Te₂ at 0.8 Å, Ta at 1.9 Å, Ta at 2.3 Å"], "other_endings": ["in the same DFT with YMg ending in Mg, Y at 1.9 Å, which ranks 0.76 J/m² behind: contact potential +1.29 eV and work of separation 0.83 J/m², with a bare work function of 3.58 eV for YMg and Te–Mg nearest across (its joined cell's furthest atom, of Mg, moved 1.30 Å; less sure, for a rearranged joined cell)"], "bonding": "shortest distance across 2.85 Å (Te–Y, the film's atom first); contacts within 1.17 times their covalent radii and 0.7 Å of both atoms' shortest: Te–Y 17.3 per nm² at 2.85–3.36 Å", "structure": {"cell_A": [[-7.605, 7.605, 0.0], [-3.802, -11.407, 0.0], [0.0, 0.0, 40.32]], "symbols": "Mg Y Mg Y Mg Y Mg Y Mg Y Mg Y Mg Y Mg Y Mg Y Mg Y Mg Y Mg Y Mg Y Mg Y Mg Y Mg Y Mg Y Mg Y Mg Y Mg Y Mg Y Mg Y Mg Y Mg Y Mg Y Mg Y Mg Y Mg Y Mg Y Mg Y Mg Y Mg Y Te Te Te Ta Ta Ta Ta Te Te Te Te Te Te Ta Ta Ta Ta Te Te Te Te Te Te Ta Ta Ta Ta Te Te Te Te Te Te Ta Ta Ta Ta Te Te Te Te Te Te Ta Ta Ta Ta Te Te Te Te Te Te Ta Ta Ta Ta Te Te Te", "substrate_atoms": 64, "positions_from_the_learned_potential_A": [[-5.7, -1.9, 6.59], [-7.61, -3.8, 8.53], [-5.7, -1.9, 10.44], [-7.6, -3.8, 12.32], [-5.7, -1.9, 14.22], [-7.6, -3.8, 16.15], [-5.77, -1.9, 18.0], [-7.57, -3.65, 20.11], [-5.7, 1.9, 6.59], [-7.61, -0.0, 8.53], [-5.7, 1.9, 10.44], [-7.6, 0.0, 12.32], [-5.7, 1.9, 14.22], [-7.62, -0.01, 16.1], [-5.69, 1.9, 17.82], [-7.29, 0.32, 19.96], [-5.7, 5.7, 6.59], [-7.61, 3.8, 8.53], [-9.5, -5.7, 10.44], [-7.6, 3.8, 12.32], [-5.7, 5.7, 14.22], [-7.55, 3.77, 16.0], [-9.35, -5.67, 18.11], [-7.85, 4.08, 19.43], [-1.9, -5.7, 6.59], [-3.8, -7.61, 8.53], [-9.5, 1.9, 10.44], [-3.8, -7.6, 12.32], [-1.9, -5.7, 14.22], [-3.81, -7.6, 16.15], [-9.51, 1.83, 18.01], [-3.71, -7.59, 20.1], [-1.9, -1.9, 6.59], [-3.8, -3.8, 8.53], [-1.9, -1.9, 10.44], [-3.8, -3.8, 12.32], [-1.9, -1.9, 14.22], [-3.89, -3.88, 16.17], [-1.93, -1.94, 17.53], [-3.85, -3.86, 19.99], [-1.9, 1.9, 6.59], [-3.8, -0.0, 8.53], [-5.7, -9.51, 10.44], [-3.8, 0.0, 12.32], [-1.9, 1.9, 14.22], [-3.83, 0.05, 15.99], [-5.68, -9.37, 18.1], [-3.52, -0.26, 19.43], [-5.7, -5.7, 6.59], [-3.8, 3.8, 8.53], [-5.7, -5.7, 10.44], [-3.8, 3.8, 12.32], [-5.7, -5.7, 14.22], [-7.59, -7.59, 16.11], [-5.85, -5.83, 18.24], [-4.22, 3.36, 20.12], [-9.51, -1.9, 6.59], [-0.0, -0.0, 8.53], [-9.5, -1.9, 10.44], [0.0, 0.0, 12.32], [-9.51, -1.9, 14.22], [-11.36, -3.75, 16.23], [-9.42, -1.81, 18.17], [-11.38, -3.78, 20.08], [-10.62, -3.09, 33.73], [-6.97, -1.98, 33.02], [-8.23, 4.37, 32.9], [-6.31, 6.29, 31.88], [-9.44, -1.92, 31.48], [-2.24, -4.85, 31.17], [-1.56, -1.64, 30.82], [-11.07, -3.54, 29.79], [-7.25, -2.26, 29.63], [-8.63, 3.96, 28.96], [-9.1, -4.06, 26.56], [-2.81, -5.37, 25.91], [-1.54, -1.58, 25.77], [-11.05, -3.48, 24.61], [-7.84, -2.88, 24.37], [-3.14, -3.18, 24.01], [-7.54, 5.11, 23.7], [-9.44, -4.44, 22.51], [-8.29, -0.72, 22.59], [-1.96, -1.99, 21.64], [-8.09, -5.63, 33.73], [-4.43, -4.51, 33.02], [-5.69, 1.84, 32.9], [-3.77, 3.75, 31.88], [-6.91, -4.45, 31.48], [-7.31, 0.22, 31.17], [-6.63, 3.43, 30.82], [-8.54, -6.07, 29.79], [-4.71, -4.79, 29.63], [-6.1, 1.43, 28.96], [-6.56, -6.59, 26.56], [-7.96, -0.39, 25.95], [-6.66, 3.51, 25.82], [-8.55, -6.01, 24.66], [-5.3, -5.34, 24.4], [-8.2, 1.8, 24.1], [-4.95, 2.63, 23.82], [-6.84, -6.88, 22.62], [-5.62, -3.1, 22.56], [-6.95, 3.01, 21.92], [-5.55, -8.16, 33.73], [-9.5, 0.56, 33.02], [-3.16, -0.7, 32.9], [-1.24, 1.22, 31.88], [-4.37, -6.99, 31.48], [-4.77, -2.32, 31.17], [-4.1, 0.9, 30.82], [-6.0, -8.61, 29.79], [-9.78, 0.28, 29.63], [-3.56, -1.11, 28.96], [-4.03, -9.13, 26.56], [-5.34, -2.85, 25.92], [-4.06, 0.92, 25.82], [-5.98, -8.58, 24.66], [-2.85, -7.88, 24.37], [-5.77, -0.63, 24.11], [-2.46, 0.03, 23.7], [-4.41, -9.47, 22.51], [-3.07, -5.66, 22.55], [-4.57, 0.62, 21.93]], "relaxed_positions_A": [[-5.7, -1.9, 6.59], [-7.61, -3.8, 8.53], [-5.7, -1.9, 10.44], [-7.6, -3.8, 12.32], [-5.7, -1.9, 14.22], [-7.59, -3.8, 16.13], [-5.76, -1.9, 18.02], [-7.61, -3.6, 20.13], [-5.7, 1.9, 6.59], [-7.61, -0.0, 8.53], [-5.7, 1.9, 10.44], [-7.6, 0.0, 12.32], [-5.7, 1.9, 14.22], [-7.62, -0.02, 16.11], [-5.68, 1.92, 17.8], [-7.25, 0.35, 19.96], [-5.7, 5.7, 6.59], [-7.61, 3.8, 8.53], [-9.5, -5.7, 10.44], [-7.6, 3.8, 12.32], [-5.7, 5.7, 14.22], [-7.56, 3.77, 16.0], [-9.34, -5.65, 18.11], [-7.77, 4.05, 19.46], [-1.9, -5.7, 6.59], [-3.8, -7.61, 8.53], [-9.5, 1.9, 10.44], [-3.8, -7.6, 12.32], [-1.9, -5.7, 14.22], [-3.81, -7.59, 16.12], [-9.51, 1.84, 18.02], [-3.64, -7.62, 20.13], [-1.9, -1.9, 6.59], [-3.8, -3.8, 8.53], [-1.9, -1.9, 10.44], [-3.8, -3.8, 12.32], [-1.9, -1.9, 14.22], [-3.87, -3.87, 16.19], [-1.93, -1.93, 17.59], [-3.86, -3.87, 20.01], [-1.9, 1.9, 6.59], [-3.8, -0.0, 8.53], [-5.7, -9.51, 10.44], [-3.8, 0.0, 12.32], [-1.9, 1.9, 14.22], [-3.83, 0.05, 15.99], [-5.66, -9.36, 18.1], [-3.55, -0.18, 19.45], [-5.7, -5.7, 6.59], [-3.8, 3.8, 8.53], [-5.7, -5.7, 10.44], [-3.8, 3.8, 12.32], [-5.7, -5.7, 14.22], [-7.59, -7.59, 16.1], [-5.83, -5.82, 18.22], [-4.22, 3.37, 20.17], [-9.51, -1.9, 6.59], [-0.0, -0.0, 8.53], [-9.5, -1.9, 10.44], [0.0, 0.0, 12.32], [-9.51, -1.9, 14.22], [-11.36, -3.76, 16.25], [-9.43, -1.82, 18.14], [-11.37, -3.78, 20.17], [-10.62, -3.09, 33.77], [-6.97, -1.97, 33.07], [-8.22, 4.38, 32.95], [-6.31, 6.3, 31.92], [-9.44, -1.91, 31.52], [-2.23, -4.84, 31.21], [-1.56, -1.63, 30.86], [-11.07, -3.53, 29.83], [-7.25, -2.25, 29.67], [-8.63, 3.97, 29.0], [-9.09, -4.05, 26.6], [-2.84, -5.39, 25.95], [-1.59, -1.62, 25.75], [-11.08, -3.5, 24.67], [-7.84, -2.85, 24.41], [-3.19, -3.23, 24.02], [-7.53, 5.13, 23.7], [-9.42, -4.42, 22.58], [-8.31, -0.74, 22.58], [-1.98, -2.01, 21.65], [-8.08, -5.62, 33.77], [-4.43, -4.51, 33.07], [-5.69, 1.85, 32.95], [-3.77, 3.76, 31.92], [-6.91, -4.45, 31.52], [-7.3, 0.23, 31.21], [-6.63, 3.44, 30.86], [-8.53, -6.07, 29.83], [-4.71, -4.78, 29.67], [-6.1, 1.44, 29.0], [-6.56, -6.58, 26.6], [-7.97, -0.4, 25.99], [-6.7, 3.46, 25.79], [-8.56, -6.04, 24.72], [-5.28, -5.31, 24.43], [-8.3, 1.76, 24.12], [-4.94, 2.64, 23.79], [-6.83, -6.86, 22.66], [-5.65, -3.15, 22.56], [-6.99, 2.98, 21.99], [-5.55, -8.16, 33.77], [-9.5, 0.56, 33.07], [-3.15, -0.69, 32.95], [-1.24, 1.23, 31.92], [-4.37, -6.98, 31.52], [-4.77, -2.31, 31.21], [-4.09, 0.91, 30.86], [-6.0, -8.6, 29.83], [-9.78, 0.29, 29.67], [-3.56, -1.1, 29.0], [-4.02, -9.12, 26.6], [-5.35, -2.87, 25.96], [-4.11, 0.88, 25.79], [-6.01, -8.58, 24.72], [-2.82, -7.86, 24.41], [-5.82, -0.72, 24.13], [-2.44, 0.05, 23.7], [-4.39, -9.45, 22.58], [-3.12, -5.68, 22.55], [-4.61, 0.58, 21.99]], "largest_force_eV_per_A": 0.042}, "run_times": ["structure search with the learned potential PET-MAD and D3 (124 atoms): 172 s on 16 vCPUs (AMD EPYC).", "r²SCAN+rVV10 relaxation of a slab in our DFT code, 5 runs (60 to 124 atoms): 84 to 439 s each on 16 vCPUs (AMD EPYC, Intel Xeon).", "r²SCAN+rVV10 single point of a slab in our DFT code, 5 runs (60 to 124 atoms): 108 to 565 s each on 16 vCPUs (Intel Xeon)."]}